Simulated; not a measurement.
{"formula": "Fe2Si", "space_group": "P-3m1", "property": "vacancy", "of": {"defect": "Fe vacancy", "site": ["Fe", "1b", 0, 0, 0.5], "charge": 0}, "method": {"name": "r²SCAN supercell, relaxed in a fixed cell", "program": "dft", "known_error": "In 25 pure metals the vacancy's energy was 0.3 eV from the measured one on average and up to 1.1 eV off; no alloy or metallic compound was checked, and of magnetic compounds only two oxides, whose O vacancies were 0.3 and 0.9 eV too high."}, "notes": ["Those differ slightly, which adds to the error of any difference between the runs, and can by itself fail a check.", "It is in an antiferromagnetic supercell of 84 atoms that repeats every 10.3 Å.", "In the compound the chemical potential of Fe is at most its element's, and wherever it is lower, the vacancy costs less by as much.", "An element's sites are numbered in the order in which the structure lists them.", "The remaining notes are on the crystal's structure and ground state.", "r²SCAN puts the magnetic metals Cr, Fe and Co too low in energy beside many of their compounds, so one that has been made can seem unstable, most of all where that element is among its competing phases.", "r²SCAN can give a metal moments that are too large, or that the real one lacks, and can choose the wrong order."], "structure": {"cell": {"a": 3.898, "c": 4.813}, "sites": [["Fe", "1a", 0, 0, 0], ["Fe", "1b", 0, 0, 0.5], ["Fe", "2d", "1/3", "2/3", 0.1789], ["Si", "2d", "1/3", "2/3", 0.6797]], "relaxed_in": "r²SCAN", "starting_structure": "a calculated one from the Materials Project"}, "values": {"formation_energy_with_its_atom_put_in_its_element_eV": 0.86, "the_same_with_no_atom_moved_eV": 1.13, "element_as": "ferromagnetic bcc Fe (space group Im-3m)", "change_of_net_moment_muB": 0.0}, "ground_state": {"method": "r²SCAN", "program": "dft", "energy_above_hull_meV_per_atom": 28, "magnetic_order": "antiferromagnetic"}, "notes_on_the_results": {"notes": ["Of the sites that DFT relaxed, the cheapest is Fe2.", "Relaxing moves the nearest atoms: 8 Fe by between 0.14 Å inwards and 0.03 Å outwards; 6 Si by 0.05 Å inwards on average.", "A learned potential (PET-OMat) gave DFT its first guesses, and found no other low minimum by pushing the atoms around this vacancy. Also relaxed: Fe3, 0.07 eV higher (its largest move is Fe's 0.10 Å); Fe1, 0.99 eV higher (its largest move is Fe's 0.12 Å)."]}, "run_times": {"this_property": ["The learned potential PET-OMat, relaxations of a supercell with a vacancy (83 atoms, 3 defect positions): 54 s on 16 vCPUs (AMD EPYC).", "r²SCAN relaxation in a fixed cell, 4 runs (3×3×3 k-mesh, spin-polarised): from 5.7 min (83 atoms, 5 steps) to 7.2 min (83 atoms, 9 steps) on 16 vCPUs (AMD EPYC), summing to 25 min.", "r²SCAN single point, 4 runs (spin-polarised): from 14 s (12 atoms, 189 k-points) to 4.8 min (83 atoms, 3×3×3 k-mesh) on 16 vCPUs (AMD EPYC), summing to 8.3 min.", "r²SCAN single point, 2 runs (83 atoms, 180 k-points, spin-polarised): 26 to 42 min each on 32 vCPUs (Intel Xeon).", "r²SCAN single point (83 atoms, 3×3×3 k-mesh, spin-polarised): 20 min on 16 vCPUs (AMD EPYC).", "Together these used 51 vCPU-hours.", "Its runs, timed or not, include those on the perfect crystal, but not any shared ones behind its element's energy."]}}